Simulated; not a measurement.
{"formula": "Ba5TaN5", "space_group": "Pbcm", "property": "spin–orbit splittings at the band edges", "method": {"name": "r²SCAN with spin–orbit coupling", "program": "dft", "known_error": "In our tests on 11 semiconductors with no atom heavier than tellurium, r²SCAN's split-off energies were typically 5% under the measured ones (in Carrier and Wei, arXiv:cond-mat/0403409), while its gaps are usually too narrow, and its spin splittings have had only one test against measurement (Sakano et al., arXiv:1205.3005)."}, "notes": ["The bands, and so the gap, were made self-consistent with spin–orbit coupling, with no atom moved.", "The crystal has an inversion, which with time reversal keeps every level twofold, so no band's spins are split.", "Coordinates of k are in the reciprocal axes of the conventional cell.", "The remaining notes are on the crystal's structure and ground state.", "The gap in r²SCAN is typically 20 to 30% too narrow, by our tests."], "values": {"r²SCAN_gap_without_the_coupling_eV": 1.36, "r²SCAN_gap_with_the_coupling_eV": 1.35, "valence_top_at": "zone-boundary point k = (0.5, 0, 0)", "conduction_bottom_at": "Γ", "valence_spin_splitting_meV": 0, "valence_spin_splitting_coefficient_α_eV_Å": 0, "conduction_spin_splitting_meV": 0, "conduction_spin_splitting_coefficient_α_eV_Å": 0}, "structure": {"cell": {"a": 6.751, "b": 18.859, "c": 7.675}, "sites": [["Ba", "4c", 0.0369, 0.25, 0], ["Ba", "4d", 0.1923, 0.0787, 0.25], ["Ba", "4d", 0.5073, 0.7338, 0.25], ["Ba", "8e", 0.2777, 0.5731, 0.0078], ["Ta", "4d", 0.2844, 0.4089, 0.25], ["N", "4d", 0.0217, 0.4549, 0.25], ["N", "4d", 0.1578, 0.6826, 0.25], ["N", "4d", 0.4803, 0.4849, 0.25], ["N", "8e", 0.3454, 0.149, 0.5423]], "relaxed_in": "r²SCAN", "starting_structure": "a guess, made by putting other elements into a known structure and scaling its cell"}, "ground_state": {"method": "r²SCAN", "program": "dft", "energy_above_hull_meV_per_atom": 0, "magnetic_order": "none"}, "notes_on_the_results": {"notes": ["Without the coupling, neither edge is a threefold level that lies clear of the other bands, so no split-off energy is given."]}, "run_times": {"this_property": ["r²SCAN+SOC single point with band energies (44 atoms, 12 k-points, with a search for the band edges over many further k-points): 2.0 min on 16 vCPUs (Intel Xeon)."]}}